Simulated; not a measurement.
{"formula": "Rb5TaTl2As4", "space_group": "Pnma", "property": "electric field gradients and quadrupole couplings", "method": {"name": "r²SCAN+rVV10", "program": "dft", "known_error": "In our tests on 74 crystals, 83 quadrupole couplings of various elements lay typically 10% from the measured ones, and within 25% four times in five, though small ones can be far off."}, "notes": ["The gradients are for atoms at rest. Vzz is the tensor's principal value of largest size. A coupling is the size of eQVzz/h, for the isotope's tabulated quadrupole moment Q (Stone, IAEA, INDC(NDS)-0833, 2021). A site's number counts its element's sites in the structure's order.", "Spin–orbit coupling is left out, which can move the gradients at and beside Ta and Tl. In our tests it moved some heavy elements' by next to nothing, and Bi's in Bi₂Se₃ by over half.", "We haven't compared a gradient at Tl1 and Tl2 with measurement, so the known error doesn't cover it.", "The remaining notes are on the crystal's structure and ground state.", "The gap in r²SCAN+rVV10 is typically 20 to 30% too narrow, by our tests."], "caution": "Some of these results are doubtful; see the notes after them.", "values": {"sites": {"Rb1": {"Vzz_1e21_V_per_m2": -5.94, "asymmetry": 0.57, "isotope": "87Rb", "quadrupole_coupling_size_MHz": 19.2, "highest_NQR_line_MHz": 10.1}, "Rb2": {"Vzz_1e21_V_per_m2": 2.7, "asymmetry": 0.65, "isotope": "87Rb", "quadrupole_coupling_size_MHz": 8.71, "highest_NQR_line_MHz": 4.65}, "Rb3": {"Vzz_1e21_V_per_m2": -5.3, "asymmetry": 0.57, "isotope": "87Rb", "quadrupole_coupling_size_MHz": 17.1, "highest_NQR_line_MHz": 9.0}, "Ta": {"Vzz_1e21_V_per_m2": -3.69, "asymmetry": 0.62, "isotope": "181Ta", "quadrupole_coupling_size_MHz": 283, "highest_NQR_line_MHz": 58.2}, "Tl1": {"Vzz_1e21_V_per_m2": 51.2, "asymmetry": 0.64}, "Tl2": {"Vzz_1e21_V_per_m2": 46.0, "asymmetry": 0.29}, "As1": {"Vzz_1e21_V_per_m2": 10.4, "asymmetry": 0.59, "Vzz_axis": "at 83° to its shortest bond (to Ta)", "isotope": "75As", "quadrupole_coupling_size_MHz": 78.5, "highest_NQR_line_MHz": 41.4}, "As2": {"Vzz_1e21_V_per_m2": 12.0, "asymmetry": 0.89, "Vzz_axis": "along a", "isotope": "75As", "quadrupole_coupling_size_MHz": 90.5, "highest_NQR_line_MHz": 50.9}, "As3": {"Vzz_1e21_V_per_m2": 12.9, "asymmetry": 0.92, "Vzz_axis": "at 90° to its shortest bond (to Ta)", "isotope": "75As", "quadrupole_coupling_size_MHz": 96.9, "highest_NQR_line_MHz": 54.9}}}, "structure": {"cell": {"a": 19.159, "b": 11.066, "c": 7.708}, "sites": [["Rb", "4c", 0.0216, 0.25, 0.1027], ["Rb", "8d", 0.078, 0.0254, 0.6962], ["Rb", "8d", 0.2483, 0.5511, 0.4801], ["Ta", "4c", 0.3369, 0.25, 0.5831], ["Tl", "4c", 0.1855, 0.25, 0.3185], ["Tl", "4c", 0.4463, 0.25, 0.9277], ["As", "4c", 0.2103, 0.25, 0.6685], ["As", "4c", 0.3355, 0.25, 0.2633], ["As", "8d", 0.102, 0.5682, 0.198]], "relaxed_in": "r²SCAN+rVV10", "starting_structure": "a calculated one from the Materials Project"}, "ground_state": {"method": "r²SCAN+rVV10", "program": "dft", "energy_above_hull_meV_per_atom": 0, "magnetic_order": "none"}, "notes_on_the_results": {"notes": ["By Löwdin's projections, As1's p orbital along the axis of Vzz holds 1.25 electrons, and the two across it 1.47 each on average; As2's p orbital along the axis of Vzz holds 1.23 electrons, and the two across it 1.42 each on average; As3's p orbital along the axis of Vzz holds 1.23 electrons, and the two across it 1.43 each on average. These counts move charge from anions to cations, so they compare only between sites with like neighbours, and to about 0.03 electron. In our tests such counts followed large changes of a gradient, but not always those of about 10%.", "Where the asymmetry is near 1, Vzz's sign and axis say little."]}, "run_times": {"this_property": ["r²SCAN+rVV10 single point with electric field gradients (48 atoms, 24 k-points): 46 s on 16 vCPUs (Intel Xeon).", "r²SCAN+rVV10 single point (48 atoms, 24 k-points): 1.9 min on 16 vCPUs (Intel Xeon).", "Together these used 43 vCPU-minutes."]}}